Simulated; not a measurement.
{"formula": "Ce5PaN6", "space_group": "C2/m", "property": "band gap", "method": {"name": "HSE06, without phonons or spin–orbit coupling", "program": "dft", "known_error": "In our tests HSE06 left no gap in two magnets that are measured to have one of about 1 eV or more."}, "notes": ["The calculation keeps the crystal's symmetry, so it could miss a gap that needs orbitals or charges to order, or atoms to pair.", "The remaining notes are on the crystal's structure and ground state.", "Few compounds of Pa have been made, so a missing competing phase is likelier than usual.", "r²SCAN leaves the 4f electron of trivalent Ce at the Fermi level, which can make an insulator a metal. A partly filled 4f shell has several states in r²SCAN, and a calculation can end in one that is up to 0.1 eV per atom above the lowest.", "DFT can miss strong correlation in the 5f bands of protactinium, so the real states at the Fermi level may be quite different.", "r²SCAN can give a metal moments that are too large, or that the real one lacks, and can choose the wrong order."], "caution": "Some of these results are doubtful; see the notes after them.", "values": {"band_gap_eV": 0.0, "sizes_of_the_largest_moments_within_atomic_spheres_μB": {"Ce": 0.9}}, "structure": {"cell": {"a": 6.212, "b": 10.751, "c": 6.205, "beta": 109.46}, "sites": [["Ce", "2a", 0, 0, 0], ["Ce", "4g", 0, 0.3319, 0], ["Ce", "4h", 0, 0.1663, 0.5], ["Pa", "2d", 0, 0.5, 0.5], ["N", "4i", 0.2663, 0, 0.7391], ["N", "8j", 0.2348, 0.3436, 0.7353]], "relaxed_in": "r²SCAN", "starting_structure": "a calculated one from the Alexandria database"}, "ground_state": {"method": "r²SCAN", "program": "dft", "energy_above_hull_meV_per_atom": 0, "band_gap_eV": 0.0, "band_gap_with_spin_orbit_eV": 0.0, "magnetic_order": "antiferromagnetic", "kind_of_order_is_decided_in_this_method": false}, "notes_on_the_results": {"notes": ["The moments change markedly in HSE06: one on Ce is 0.90 μB and has turned over, against 0.66 μB in r²SCAN.", "The remaining notes are on the crystal's structure and ground state.", "The magnetic order is undecided, since the lowest states are too close to rank with confidence."]}, "run_times": {"this_property": ["HSE06 single point with band energies, 2 runs (24 atoms, 48 k-points, bands at 13 k-points, spin-polarised): 30 to 57 min each on 32 vCPUs (Intel Xeon).", "PBEsol+U single point, 3 runs (24 atoms, 8 k-points, spin-polarised): 79 s to 2.0 min each on 4 vCPUs (Intel Xeon), summing to 4.8 min.", "PBEsol+U search for the lowest filling of the orbitals (24 atoms, 8 k-points, spin-polarised, light settings): 5.4 min on 4 vCPUs (Intel Xeon).", "Together these used 47 vCPU-hours."]}}